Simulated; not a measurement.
{"formula": "La3In4", "space_group": "Cmcm", "property": "orbital make-up of the electronic states", "method": {"name": "r²SCAN, with Löwdin's projections of the states", "program": "our DFT code", "known_error": "In our tests on 61 crystals, our DFT code and VASP agreed within 0.05 eV on a centre and 1 point on a share nine times in ten, but another choice of orbitals often changes a share by 10 to 60% of itself, and typically moves a centre by 0.1 eV, or by 0.3 for an early metal's d and 0.7 for a metal's p."}, "notes": ["Our DFT code projects the states on free atoms' orbitals, made orthogonal by Löwdin's method, and our own script averages over energy, so counts and shares are approximate.", "A shell's centre is the mean energy of the middle 80% of its filled states, over all its element's atoms, and its marks are the means around their 10% and 90% points. Its count includes its share of the bonds, so a formally empty shell has one too.", "Energies are from the Fermi level, and states are counted down to −12 eV, or −17 for La 5d, In 5s and In 5p. A shell may have gaps between its marks, so its centre is a mean and needn't be a level. Weight in a distant band can pull a mark far out, and the centre too.", "Densities of states are of both spins, and are converged to about 5%, except beside narrow peaks and in dips. Those at the Fermi level are averaged over about 0.1 eV, so beside a steep edge they take in its tail.", "The rest of the states lies in shells that aren't named, such as most elements' outer s, or in no orbital, as between the atoms. Most metals' empty p shells aren't projected on, so their neighbours' counts and shares take in part of that weight.", "The d shell of La is wide enough to take in part of the neighbours' states, so its weight in the filled states and at the Fermi level can be too high.", "The f shell of La is empty in the free atom, so its count is mixed in from other states, and its weight in the filled states and at the Fermi level depends much on the projection.", "These states are calculated without spin–orbit coupling, which would split In 5p."], "structure": {"cell": {"a": 4.703, "b": 11.934, "c": 15.477}, "sites": [["La", "4c", 0, 0.0036, 0.25], ["La", "8f", 0, 0.2914, 0.0997], ["In", "4a", 0, 0, 0], ["In", "4c", 0, 0.7299, 0.25], ["In", "8f", 0, 0.4202, 0.602]], "relaxed_in": "r²SCAN", "starting_structure": "a calculated one from the Alexandria database"}, "values": {"filled_shells": {"La 5d": {"electrons_per_atom": 2.0, "centre_eV": -1.39, "lower_mark_eV": -5.2, "upper_mark_eV": -0.2}, "La 4f": {"electrons_per_atom": 0.1, "centre_eV": -0.92, "lower_mark_eV": -3.4, "upper_mark_eV": -0.2}, "In 5s": {"electrons_per_atom": 1.1, "centre_eV": -5.5, "lower_mark_eV": -7.4, "upper_mark_eV": -2.5}, "In 5p": {"electrons_per_atom": 2.2, "centre_eV": -1.85, "lower_mark_eV": -5.6, "upper_mark_eV": -0.4}}, "states_at_the_fermi_level_per_eV_per_atom": 0.59, "mean_states_per_eV_per_atom_in_ranges_from_the_fermi_level": {"−1.5 to 0 eV": 0.87, "−0.3 to 0 eV": 0.78, "0 to 0.3 eV": 0.95, "0 to 1.5 eV": 0.76}, "shares_at_the_fermi_level_percent": {"La 5d": 56, "In 5p": 31, "La 4f": 5, "In 5s": 3, "the rest": 5}, "states_at_the_fermi_level_per_eV_per_atom_of_its_element": {"La 5d": 0.78, "La 4f": 0.065, "In 5s": 0.032, "In 5p": 0.33}}, "ground_state": {"method": "r²SCAN", "program": "our DFT code", "energy_above_hull_meV_per_atom": 66, "magnetic_order": "none"}, "notes_on_the_results": {"notes": ["Within 1.5 eV of the Fermi level the density of states, per eV and atom and averaged over about 0.1 eV, is highest (1.66) at the upper end of that range. Within 1.5 eV of the Fermi level it is lowest (0.31) at +0.95 eV."]}, "run_times": {"this_property": ["Our DFT code, r²SCAN single point with density of states (14 atoms, 192 k-points, 1,125-point k-mesh for the density of states): 3.3 min on 16 vCPUs (Intel Xeon)."]}}